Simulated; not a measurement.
{"conductor": "Nb (bcc)", "boundary": "Σ29 (730)[001] symmetric tilt boundary", "disorientation_deg": 43.6, "series": ["The resistance of grain boundaries in Nb (bcc): symmetric tilt about [001]", "The resistance of the Σ29 (730)[001] symmetric tilt boundary in cubic conductors"], "method": "Landauer transmission at zero bias between two semi-infinite perfect crystals, from plane-wave PAW DFT in our DFT code, in r²SCAN, PBEsol and LAK (the meta-GGA of Lebeda, Aschebrock and Kümmel), all on one structure. The junction's potential comes from a slab of 128 atoms, with about 15 Å or more of each crystal, k-points that span 38 Å or more, a Gaussian smearing of 0.1 eV and no search for lower electronic states. Each crystal's potential comes from a bulk run of its own. The plane waves fade out smoothly around 330 eV in r²SCAN, 300 eV in PBEsol and 570 eV in LAK. The conductance per area, G, is averaged over the electrons' energies at 300 K, with the atoms at rest, and is summed over 438 inequivalent k-points in r²SCAN, which the program refined. With G₁ and G₂ the perfect crystals' ballistic conductances, the specific resistance is 1/G − (1/G₁ + 1/G₂)/2, a formula that takes the arriving electrons' directions to be randomised. 1 fΩ m² is 10⁻¹⁵ Ω m². In r²SCAN, PBEsol and LAK we left out the program's second self-consistent run, at 300 K and on refined k-points.", "structure_found_by": "The clean boundary is flat, ordered and at 0 K. 879 trials on interatomic potentials, ranked by the learned potential PET-MAD, proposed its forms. r²SCAN relaxed the best in a periodic bicrystal, whose boundaries are about 13 Å apart, and this is the lowest that ended soundly, or the simplest that ties with it. It was then set between two perfect crystals at r²SCAN's lattice, which were held at the offset of that bicrystal's grains, and r²SCAN relaxed the 25 Å between them again, in a slab with about 7 Å or more of each.", "tests": "On 15 ordered grain boundaries in 11 conductors, 25 Å of each crystal in the slab changed the resistance by at most 0.5%. Relaxing a region about 10 Å thicker around each of those boundaries changed its resistance by at most 2%. As a second code, SIESTA with TBtrans repeated 200 of our smaller ordered boundaries in PBEsol, on the same structures and by the same formula. Of those, 95 had a guest, and 183 were drawn at random. It gave no result on 2 more. Our DFT code's whole resistance differed from SIESTA's by a median 1.3%, and by at most 20%.", "lab_check": "This method missed its lab check. As a share of what measured polycrystals show for each boundary crossed, which is itself uncertain by up to twofold, the median resistance of clean coincidence boundaries was about 90% in Al, 20% in Cu and 20% in Ni. Against less certain measurements it was about 50% in Au and 80% in Mo. Aluminium's coherent twin resisted 9 times as much as in its one measurement, in each of two programs. Earlier studies by this method missed too, as real boundaries in bulk metals resisted more than the calculated ones.", "doubts": ["Some of these results are doubtful; see the notes after them."], "results": {"r²SCAN": {"specific_resistance_fOhm_m2": 0.63, "conductance_per_fOhm_m2": 0.8679, "perfect_crystal's_ballistic_conductance_per_fOhm_m2": 1.91, "percent_of_channels_reflected": 54.7, "program's_estimate_of_the_k_sum's_error_in_the_conductance_percent": 0.6}, "PBEsol": {"specific_resistance_fOhm_m2": 0.607, "conductance_per_fOhm_m2": 0.8888, "perfect_crystal's_ballistic_conductance_per_fOhm_m2": 1.93, "percent_of_channels_reflected": 54.0, "program's_estimate_of_the_k_sum's_error_in_the_conductance_percent": 0.6}, "LAK": {"specific_resistance_fOhm_m2": 0.659, "conductance_per_fOhm_m2": 0.8407, "perfect_crystal's_ballistic_conductance_per_fOhm_m2": 1.89, "percent_of_channels_reflected": 55.4, "program's_estimate_of_the_k_sum's_error_in_the_conductance_percent": 0.6}}, "range_across_methods_as_percent_of_their_mean": 8.2, "resistivity_that_one_such_boundary_across_a_line_every_10_nm_would_add_uOhm_cm": {"r²SCAN": 6.3, "PBEsol": 6.07, "LAK": 6.59}, "copper_calculated_likewise": {"boundary": "Σ5 (210)[001] symmetric tilt boundary", "specific_resistance_fOhm_m2": {"r²SCAN": 0.142, "PBEsol": 0.14, "LAK": 0.146}, "this_boundary's_over_that": {"r²SCAN": 4.4, "PBEsol": 4.3, "LAK": 4.5}}, "the_boundary": {"about": "In r²SCAN, for the clean boundary in the periodic bicrystal. A bond joins atoms within 3.99 Å. An atom is disturbed if its neighbours lie, as a root mean square, over a tenth of the shortest bond from their places in either grain. The grains are distorted even in their middles, so the bicrystal's two boundaries interact. ", "lattice_constants_A": [3.303, 3.303, 3.303], "energy_J_m2": 1.238, "excess_volume_A3_per_A2": 0.26, "repeat's_area_A2": 41.6, "the_boundary's_plane_is": "no mirror or glide plane", "disturbed_atoms_per_nm2": 33.7, "net_bonds_missing_per_nm2": 4.8, "shortest_distances_A": {"bicrystal": {"Nb–Nb": 2.55}, "bulk": {"Nb–Nb": 2.86}}}, "its_electrons": {"method": "r²SCAN", "percent_reflected_at_0.15_eV_below_the_Fermi_level_at_it_and_0.15_eV_above": [57, 55, 52], "least_and_most_Bader_charge_e": {"between_the_crystals": {"Nb": [-0.14, 0.09]}, "in_the_lower_crystal": {"Nb": -0.01}}}, "structure": {"repeat_in_the_plane_A": [[3.3034, 0.0, 0.0], [1.6517, 12.5791, 0.0]], "lower_crystal": {"fills_the_heights_below_A": 0.128, "vectors_A": [[3.3034, 0.0, 0.0], [-1.6517, 12.5791, 0.0], [1.6517, -5.2051, 0.4338]], "atoms_A": [["Nb", 0.842, 0.0, 6.417]]}, "atoms_between_A": [["Nb", 2.504, 9.996, 0.354], ["Nb", 0.835, 4.751, 0.769], ["Nb", 4.169, 12.161, 1.238], ["Nb", 2.483, 6.919, 1.608], ["Nb", 0.865, 1.739, 2.118], ["Nb", 4.151, 9.104, 2.487], ["Nb", 2.494, 3.888, 2.957], ["Nb", 2.528, 11.285, 3.396], ["Nb", 0.818, 6.042, 3.769], ["Nb", 2.545, 0.884, 4.317], ["Nb", 2.468, 8.197, 4.609], ["Nb", 0.872, 3.05, 5.182], ["Nb", 4.147, 10.369, 5.507], ["Nb", 2.476, 5.179, 6.001], ["Nb", 0.892, 0.013, 6.437], ["Nb", 4.091, 7.289, 6.767], ["Nb", 2.57, 2.221, 7.414], ["Nb", 2.418, 9.465, 7.615], ["Nb", 0.885, 4.36, 8.275], ["Nb", 4.124, 11.755, 8.505], ["Nb", 2.452, 6.424, 9.047], ["Nb", 0.987, 1.372, 9.538], ["Nb", 3.98, 8.623, 9.712], ["Nb", 2.264, 10.86, 10.517], ["Nb", 2.705, 3.51, 10.498], ["Nb", 0.864, 5.578, 11.49], ["Nb", 2.665, 0.463, 11.624], ["Nb", 2.351, 7.884, 11.77], ["Nb", 1.652, 2.678, 12.835], ["Nb", 3.303, 10.387, 12.835], ["Nb", 4.256, 7.884, 13.9], ["Nb", 0.638, 0.463, 14.046], ["Nb", 2.44, 5.578, 14.179], ["Nb", 0.598, 3.51, 15.172], ["Nb", 4.343, 10.86, 15.152], ["Nb", 2.627, 8.623, 15.958], ["Nb", 2.316, 1.372, 16.131], ["Nb", 0.852, 6.424, 16.623], ["Nb", 2.483, 11.755, 17.164], ["Nb", 2.419, 4.36, 17.394], ["Nb", 4.189, 9.465, 18.055], ["Nb", 0.734, 2.221, 18.255], ["Nb", 2.516, 7.289, 18.902], ["Nb", 2.412, 0.013, 19.232], ["Nb", 0.828, 5.179, 19.668], ["Nb", 2.46, 10.369, 20.163], ["Nb", 2.431, 3.05, 20.487], ["Nb", 4.139, 8.197, 21.06], ["Nb", 0.758, 0.884, 21.352], ["Nb", 2.485, 6.042, 21.9], ["Nb", 4.078, 11.285, 22.273], ["Nb", 0.809, 3.888, 22.712], ["Nb", 2.456, 9.104, 23.182], ["Nb", 2.438, 1.739, 23.551], ["Nb", 4.124, 6.919, 24.061], ["Nb", 2.438, 12.161, 24.431], ["Nb", 2.468, 4.751, 24.9], ["Nb", 4.103, 9.996, 25.315]], "upper_crystal": {"fills_the_heights_above_A": 25.541, "vectors_A": [[-3.3034, 0.0, 0.0], [1.6517, -12.5791, 0.0], [-1.6517, 5.2051, 0.4338]], "atoms_A": [["Nb", 2.461, 0.0, 19.252]]}}, "notes_on_the_results": {"doubts": ["The bicrystal in which it was searched was distorted even in its grains' middles, so thicker grains may have another form."]}, "run_times": ["r²SCAN relaxation between two leads, in our DFT code (90 atoms): 15 s on one H100.", "r²SCAN transmission in our DFT code (128 atoms): 93 s on one H100.", "PBEsol transmission in our DFT code (128 atoms): 141 s on one H100.", "LAK transmission in our DFT code (128 atoms): 148 s on one H100."]}